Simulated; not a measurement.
{"formula": "NaClO2·3H2O", "space_group": "P-1", "property": "phonon spectrum", "method": {"name": "harmonic phonons by finite displacements in r²SCAN+rVV10", "program": "The DFT code for the forces and phonopy 4.13 for the interpolation, with our own scripts for the force constants and sums", "known_error": "In our tests of r²SCAN on insulators without moments, the highest optical frequency at Γ, without any longitudinal shift, was typically 1.3% from the measured one (91 crystals) and the entropy at 298 K 1.2% (62), with nine in ten within about 6 and 4%, but one soft polar mode was 30% too low."}, "notes": ["The force constants are from frozen waves at 8 distinct wavevectors, on a superlattice that is at least 10 Å across.", "The LO–TO splitting is from Born charges and ε∞ found by perturbation theory with r²SCAN.", "The optical frequencies at Γ are without the shift of the longitudinal modes.", "The sums over the modes are given whether or not the crystal survives to each temperature, and leave out anharmonicity and thermal expansion.", "An instability between the calculated wavevectors could be missed, as could a weak one to a uniform strain.", "The Debye temperature is that of a Debye spectrum with the same mean frequency, and can lie far from the usual one, which rests on the sound waves.", "The dispersion's lines are in the reciprocal axes of the conventional cell, and run from Γ up to the wave that doubles the primitive cell. A point with * is interpolated, which is least sure for the lowest branches, and can make a real mode imaginary. At ζ = 0 the longitudinal modes have their shift for that direction.", "Wavevectors q are in the reciprocal axes of the conventional cell.", "The remaining notes are on the crystal's structure and ground state.", "The gap in r²SCAN+rVV10 is typically 20 to 30% too narrow, by our tests."], "caution": "Some of these results are doubtful; see the notes after them.", "values": {"has_imaginary_modes": null, "highest_frequency_cm-1": 3641, "optical_frequencies_at_gamma_cm-1": [67, 68, 79, 80, 91, 101, 104, 106, 112, 134, 142, 147, 152, 166, 170, 183, 193, 198, 200, 207, 221, 235, 236, 245, 251, 254, 258, 260, 285, 290, 318, 322, 330, 408, 411, 563, 574, 574, 636, 638, 658, 669, 674, 682, 715, 725, 730, 744, 756, 801, 803, 817, 825, 837, 844, 845, 872, 1607, 1640, 1692, 1696, 1698, 1709, 3325, 3333, 3363, 3374, 3436, 3442, 3472, 3491, 3516, 3523, 3604, 3617], "highest_longitudinal_frequency_at_gamma_cm-1": 3641, "frequencies_at_zone_boundary_cm-1": {"q = (0, 0, 1/2)": [29, 41, 48, 55, 71, 77, 90, 97, 102, 105, 109, 117, 118, 139, 142, 147, 164, 167, 177, 184, 191, 207, 221, 223, 237, 241, 246, 246, 252, 261, 273, 289, 307, 307, 319, 333, 412, 415, 556, 570, 606, 614, 641, 664, 671, 679, 681, 716, 730, 735, 739, 751, 800, 804, 821, 830, 838, 846, 874, 875, 1613, 1636, 1697, 1697, 1700, 1707, 3325, 3349, 3369, 3375, 3438, 3453, 3474, 3495, 3516, 3531, 3604, 3632], "q = (1/2, 1/2, 0)": [34, 54, 65, 69, 75, 87, 91, 97, 102, 114, 117, 119, 129, 138, 147, 155, 159, 164, 169, 185, 189, 194, 205, 216, 224, 232, 242, 251, 259, 261, 284, 284, 298, 315, 329, 331, 405, 406, 556, 572, 609, 624, 629, 643, 675, 679, 683, 701, 733, 740, 758, 759, 808, 813, 814, 833, 839, 850, 867, 869, 1606, 1640, 1688, 1696, 1701, 1716, 3328, 3329, 3364, 3380, 3437, 3456, 3475, 3497, 3507, 3533, 3604, 3620], "q = (0, 1/2, 0)": [43, 48, 54, 64, 68, 88, 95, 97, 97, 111, 112, 129, 129, 138, 149, 156, 160, 168, 173, 180, 187, 201, 208, 216, 228, 230, 251, 252, 258, 263, 286, 286, 296, 311, 326, 333, 405, 413, 571, 590, 602, 603, 628, 641, 678, 680, 707, 712, 724, 740, 740, 756, 804, 807, 818, 818, 840, 842, 855, 867, 1608, 1643, 1683, 1697, 1698, 1718, 3321, 3350, 3377, 3383, 3436, 3457, 3466, 3498, 3517, 3546, 3603, 3618], "q = (1/2, 1/2, 1/2)": [48, 62, 67, 70, 74, 78, 85, 95, 102, 108, 115, 128, 133, 139, 144, 147, 155, 163, 168, 192, 194, 196, 202, 224, 225, 238, 239, 246, 253, 265, 273, 286, 303, 313, 330, 330, 403, 409, 567, 571, 600, 608, 641, 644, 677, 678, 692, 710, 720, 736, 754, 765, 807, 812, 813, 827, 844, 846, 863, 876, 1610, 1634, 1690, 1696, 1701, 1716, 3329, 3329, 3365, 3380, 3440, 3455, 3469, 3495, 3509, 3538, 3604, 3619], "q = (1/2, 0, 0)": [50, 55, 58, 68, 71, 82, 85, 90, 92, 100, 115, 117, 128, 134, 137, 137, 152, 168, 185, 187, 190, 212, 216, 231, 234, 235, 239, 246, 252, 266, 266, 282, 294, 317, 324, 338, 406, 408, 554, 588, 603, 610, 638, 657, 676, 680, 682, 708, 721, 725, 753, 757, 797, 813, 818, 836, 841, 855, 873, 875, 1607, 1640, 1696, 1696, 1699, 1706, 3324, 3334, 3362, 3374, 3437, 3457, 3472, 3490, 3522, 3532, 3603, 3621], "q = (1/2, 0, 1/2)": [50, 54, 60, 64, 74, 76, 87, 88, 94, 111, 115, 120, 123, 125, 131, 152, 166, 170, 175, 183, 195, 207, 212, 220, 231, 238, 243, 253, 254, 259, 270, 278, 298, 318, 329, 335, 407, 408, 562, 577, 595, 627, 633, 662, 673, 682, 686, 702, 716, 732, 743, 764, 799, 810, 818, 836, 836, 863, 867, 873, 1605, 1643, 1691, 1695, 1701, 1709, 3323, 3335, 3362, 3374, 3439, 3449, 3476, 3490, 3524, 3529, 3601, 3626], "q = (0, 1/2, 1/2)": [56, 58, 61, 64, 68, 75, 80, 98, 99, 103, 118, 119, 136, 141, 149, 156, 161, 165, 170, 185, 186, 195, 213, 224, 232, 233, 236, 250, 257, 262, 276, 283, 307, 318, 324, 326, 409, 412, 553, 596, 605, 624, 631, 638, 666, 694, 701, 717, 721, 731, 744, 754, 804, 805, 818, 828, 842, 850, 855, 857, 1605, 1646, 1678, 1697, 1701, 1718, 3322, 3342, 3380, 3382, 3435, 3457, 3470, 3496, 3506, 3544, 3602, 3624]}, "dispersion_cm-1": {"(ζ, 0, 0)": {"ζ = 0": [0, 0, 0, 67, 68, 79, 80, 91, 101, 104, 106, 114, 134, 142, 147, 156, 167, 170, 183, 194, 200, 202, 207, 222, 236, 236, 245, 251, 258, 258, 275, 285, 292, 318, 323, 330, 408, 411, 563, 574, 578, 636, 640, 658, 671, 682, 687, 715, 727, 730, 745, 764, 803, 811, 825, 825, 839, 845, 872, 882, 1608, 1643, 1692, 1696, 1698, 1709, 3325, 3338, 3363, 3374, 3436, 3455, 3472, 3492, 3516, 3542, 3604, 3629], "ζ = 1/4*": [34, 37, 54, 65, 70, 81, 84, 89, 95, 101, 111, 115, 125, 133, 141, 148, 159, 172, 181, 185, 201, 208, 221, 224, 234, 237, 241, 249, 252, 264, 266, 286, 294, 318, 323, 333, 407, 410, 559, 579, 592, 620, 638, 663, 670, 679, 686, 712, 725, 731, 747, 759, 799, 811, 819, 836, 840, 853, 865, 883, 1607, 1641, 1694, 1696, 1699, 1707, 3324, 3336, 3363, 3374, 3436, 3456, 3472, 3491, 3518, 3538, 3604, 3625], "ζ = 1/2": [50, 55, 58, 68, 71, 82, 85, 90, 92, 100, 115, 117, 128, 134, 137, 137, 152, 168, 185, 187, 190, 212, 216, 231, 234, 235, 239, 246, 252, 266, 266, 282, 294, 317, 324, 338, 406, 408, 554, 588, 603, 610, 638, 657, 676, 680, 682, 708, 721, 725, 753, 757, 797, 813, 818, 836, 841, 855, 873, 875, 1607, 1640, 1696, 1696, 1699, 1706, 3324, 3334, 3362, 3374, 3437, 3457, 3472, 3490, 3522, 3532, 3603, 3621]}, "(0, ζ, 0)": {"ζ = 0": [0, 0, 0, 67, 68, 79, 82, 91, 101, 104, 106, 112, 134, 142, 147, 155, 166, 170, 183, 193, 198, 200, 207, 221, 236, 245, 247, 251, 258, 259, 278, 289, 294, 318, 325, 330, 408, 411, 563, 574, 575, 636, 643, 658, 673, 677, 682, 715, 729, 730, 744, 768, 801, 803, 818, 825, 838, 845, 846, 872, 1607, 1646, 1692, 1698, 1698, 1709, 3325, 3346, 3374, 3383, 3436, 3454, 3472, 3516, 3516, 3535, 3604, 3617], "ζ = 1/4*": [26, 30, 53, 64, 69, 80, 90, 91, 101, 105, 113, 119, 135, 139, 143, 153, 162, 171, 178, 185, 195, 200, 207, 225, 231, 238, 247, 251, 258, 262, 280, 287, 294, 319, 323, 332, 406, 413, 567, 576, 591, 622, 633, 651, 677, 680, 695, 712, 727, 733, 746, 761, 802, 806, 818, 821, 838, 843, 852, 870, 1607, 1645, 1688, 1696, 1698, 1715, 3323, 3348, 3378, 3380, 3436, 3455, 3470, 3504, 3518, 3542, 3603, 3618], "ζ = 1/2": [43, 48, 54, 64, 68, 88, 95, 97, 97, 111, 112, 129, 129, 138, 149, 156, 160, 168, 173, 180, 187, 201, 208, 216, 228, 230, 251, 252, 258, 263, 286, 286, 296, 311, 326, 333, 405, 413, 571, 590, 602, 603, 628, 641, 678, 680, 707, 712, 724, 740, 740, 756, 804, 807, 818, 818, 840, 842, 855, 867, 1608, 1643, 1683, 1697, 1698, 1718, 3321, 3350, 3377, 3383, 3436, 3457, 3466, 3498, 3517, 3546, 3603, 3618]}, "(0, 0, ζ)": {"ζ = 0": [0, 0, 0, 68, 68, 79, 81, 91, 101, 106, 107, 112, 134, 142, 147, 153, 168, 170, 183, 194, 198, 200, 207, 222, 235, 236, 245, 251, 258, 260, 266, 285, 293, 318, 327, 330, 411, 417, 563, 574, 577, 636, 647, 658, 671, 676, 682, 715, 725, 730, 745, 756, 801, 803, 824, 825, 841, 845, 872, 878, 1612, 1640, 1692, 1698, 1699, 1709, 3325, 3348, 3372, 3374, 3436, 3456, 3472, 3495, 3516, 3531, 3604, 3633], "ζ = 1/4*": [18, 23, 41, 59, 70, 78, 84, 95, 102, 104, 108, 112, 133, 140, 141, 152, 161, 174, 182, 186, 193, 204, 214, 224, 236, 240, 244, 251, 253, 261, 270, 290, 294, 317, 322, 332, 411, 416, 558, 571, 590, 629, 643, 662, 672, 676, 681, 718, 724, 732, 744, 754, 801, 804, 822, 828, 839, 846, 873, 877, 1612, 1638, 1695, 1698, 1699, 1708, 3325, 3349, 3370, 3375, 3437, 3455, 3473, 3495, 3516, 3531, 3604, 3633], "ζ = 1/2": [29, 41, 48, 55, 71, 77, 90, 97, 102, 105, 109, 117, 118, 139, 142, 147, 164, 167, 177, 184, 191, 207, 221, 223, 237, 241, 246, 246, 252, 261, 273, 289, 307, 307, 319, 333, 412, 415, 556, 570, 606, 614, 641, 664, 671, 679, 681, 716, 730, 735, 739, 751, 800, 804, 821, 830, 838, 846, 874, 875, 1613, 1636, 1697, 1697, 1700, 1707, 3325, 3349, 3369, 3375, 3438, 3453, 3474, 3495, 3516, 3531, 3604, 3632]}}, "density_of_states": {"bin_width_cm-1": 200, "percent_of_modes": [27, 19, 6, 15, 10, 0, 0, 0, 8, 0, 0, 0, 0, 0, 0, 0, 5, 8, 3]}, "mean_frequency_cm-1": 959, "mean_frequency_by_element_cm-1": {"Na": 199, "H": 1698, "Cl": 269, "O": 363}, "debye_temperature_of_the_mean_frequency_K": 1840, "widest_gap_cm-1": 1603, "branch_groups": [{"branches": 36, "range_cm-1": [0, 338], "kinetic_energy_percent": {"O": 67, "Na": 17, "Cl": 12}}, {"branches": 2, "range_cm-1": [403, 417], "kinetic_energy_percent": {"O": 78, "Cl": 16}}, {"branches": 14, "range_cm-1": [553, 779], "kinetic_energy_percent": {"H": 94}}, {"branches": 8, "range_cm-1": [797, 893], "kinetic_energy_percent": {"H": 51, "O": 34, "Cl": 15}}, {"branches": 1, "range_cm-1": [1605, 1613], "kinetic_energy_percent": {"H": 94}}, {"branches": 1, "range_cm-1": [1634, 1647], "kinetic_energy_percent": {"H": 94}}, {"branches": 4, "range_cm-1": [1678, 1718], "kinetic_energy_percent": {"H": 94}}, {"branches": 4, "range_cm-1": [3321, 3392], "kinetic_energy_percent": {"H": 94}}, {"branches": 3, "range_cm-1": [3434, 3476], "kinetic_energy_percent": {"H": 94}}, {"branches": 3, "range_cm-1": [3490, 3555], "kinetic_energy_percent": {"H": 94}}, {"branches": 1, "range_cm-1": [3601, 3605], "kinetic_energy_percent": {"H": 94}}, {"branches": 1, "range_cm-1": [3617, 3641], "kinetic_energy_percent": {"H": 94}}], "zero_point_energy_meV_per_atom": 178.4, "vibrational_free_energy_meV_per_atom": {"50 K": 178, "100 K": 176, "200 K": 167, "298 K": 153, "600 K": 81, "1000 K": -57}, "vibrational_entropy_J_per_K_mol_atoms": {"50 K": 1.8, "100 K": 5.4, "200 K": 11.7, "298 K": 16.8, "600 K": 28.0, "1000 K": 37.9}, "isochoric_heat_capacity_J_per_K_mol_atoms": {"50 K": 3.3, "100 K": 7.1, "200 K": 11.3, "298 K": 14.0, "600 K": 18.0, "1000 K": 20.3}, "isochoric_specific_heat_at_298_K_J_per_g_K": 1.26, "mean_on_site_force_constant_N_per_m": {"Na": 65, "H": 264, "Cl": 352, "O": 408}, "rms_displacement_along_one_axis_at_298_K_Å": null, "rms_displacement_along_one_axis_at_0_K_Å": null, "rms_displacement_by_axis_at_298_K_Å": null}, "structure": {"cell": {"a": 5.301, "b": 6.348, "c": 8.625, "alpha": 72.03, "beta": 86.16, "gamma": 69.78}, "sites": [["Na", "2i", 0.2326, 0.0459, 0.1014], ["H", "2i", 0.0968, 0.9391, 0.6461], ["H", "2i", 0.124, 0.8143, 0.4342], ["H", "2i", 0.2005, 0.1832, 0.7591], ["H", "2i", 0.2392, 0.5952, 0.0684], ["H", "2i", 0.3125, 0.3778, 0.7615], ["H", "2i", 0.3601, 0.7253, 0.9153], ["Cl", "2i", 0.3904, 0.3264, 0.3766], ["O", "2i", 0.0114, 0.9111, 0.3352], ["O", "2i", 0.2153, 0.7517, 0.99], ["O", "2i", 0.3153, 0.663, 0.6243], ["O", "2i", 0.3211, 0.2172, 0.8217], ["O", "2i", 0.3219, 0.3168, 0.2053]], "relaxed_in": "r²SCAN+rVV10", "starting_structure": "a measured one from the Crystallography Open Database"}, "ground_state": {"method": "r²SCAN+rVV10", "program": "dft", "energy_above_hull_meV_per_atom": 96, "magnetic_order": "none"}, "notes_on_the_results": {"notes": ["The zone's boundary is listed only where a wave doubles the cell. The softest mode there has 60% of its kinetic energy on O, 20% on Cl and 16% on Na.", "A mode at Γ or on the zone's boundary is too soft, beside the calculation's noise, to be sure of its frequency or that it's real, so the displacements are unsettled and may be far off, and the sums at 50 to 200 K are less sure than the rest.", "The remaining notes are on the crystal's structure and ground state.", "Its volume ends 8% smaller than in the measured structure from which it began. The calculation leaves out thermal and zero-point expansion."]}, "run_times": {"this_property": ["r²SCAN+rVV10 single point, 352 runs: from 4 s (26 atoms, 48 k-points) to 16 s (52 atoms, 24 k-points) on 16 vCPUs, summing to 62 min.", "r²SCAN DFPT permittivity and Born charges with their ground state (26 atoms, 48 k-points, further k-points of its own for the field's response): 13 s on 16 vCPUs (AMD EPYC).", "phonopy, phonon spectrum and thermal properties from given force constants (26 atoms): 46 s on 4 vCPUs (Intel Xeon).", "phonopy, phonon density of states from given force constants (26 atoms): 17 s on 4 vCPUs (Intel Xeon).", "phonopy, phonon dispersion from given force constants (26 atoms): 2 s on 4 vCPUs (Intel Xeon).", "Together these used 17 vCPU-hours."]}}